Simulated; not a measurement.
{"formula": "CuCrSe4", "space_group": "P2_1/c", "property": "relaxed structure and formation energy", "method": {"name": "r²SCAN", "program": "dft", "known_error": "On magnetic metals in our tests, it missed measured formation enthalpies by 0.08 eV per atom and volumes by 2% on average. Its competing phases and elements may have used any of our builds. Put on one zero, their energies agreed within 0.13 meV per atom in nine of ten, but about one magnetic run in fifty ended in another state."}, "notes": ["A learned potential took the relaxation's first steps, and DFT finished it. No distortion of lower symmetry was looked for, except any that an order of spins or orbitals brings, so the crystal may be unstable against one.", "The hull is built from a list of measured and predicted phases of these elements, in the same method. Most of those were relaxed by a learned potential and then loosely by DFT, which in a few left the potential's cell as it was.", "In our tests the cohesive energies of 22 transition metals missed by 0.4 eV per atom on average, and a compound carries its elements' errors in proportion.", "The states at the Fermi level are averaged over about 0.1 eV.", "A label such as Se1 counts that element's sites, in the structure's order.", "The formation energy is relative to fcc Cu, antiferromagnetic bcc Cr and trigonal Se.", "Our list of phases has no other structure of this formula, so none was compared.", "Without a U, r²SCAN can turn an insulating sulfide or selenide with moments into a metal, as r²SCAN did GaV₄S₈ in our tests, though most such metals had no gap in HSE06 either.", "r²SCAN can give a metal moments that are too large, or that the real one lacks, and can choose the wrong order."], "values": {"formation_energy_eV_per_atom": -0.39, "energy_above_hull_meV_per_atom": 58, "cohesive_energy_eV_per_atom": 3.31, "band_gap_eV": 0.0, "states_at_fermi_level_per_eV_per_atom": 0.26, "unenhanced_sommerfeld_coefficient_mJ_per_K2_per_mol_of_atoms": 0.6, "density_g_per_cm3": 6.18, "volume_Å3_per_atom": 19.31, "magnetic_order": "antiferromagnetic", "kind_of_order_is_decided_in_this_method": true, "net_moment_μB_per_formula_unit": 0.0, "dimensions_of_bonding": 3, "is_polar": false, "nearest_neighbours_Å": {"Se–Se": 2.39, "Cr–Se": 2.53, "Cu–Se": 2.55}, "neighbours": {"Cu": "6 Se (2 at 2.55, 2 at 2.61 and 2 at 2.62 Å) [CuSe₆ octahedron, angles 86 to 94°]", "Cr": "6 Se (2 at 2.53 and 4 at 2.55 Å) [CrSe₆ octahedron, angles 85 to 95°]", "Se1": "1 Se at 2.39 Å, 1 Cr at 2.55 Å and 2 Cu at 2.55 and 2.61 Å", "Se2": "1 Se at 2.46 Å, 2 Cr at 2.53 and 2.55 Å and 1 Cu at 2.62 Å"}, "lowest_mixture_of_other_formulas": [{"formula": "CuCr2Se4", "space_group": "Fd-3m", "share_of_atoms": 0.583, "formation_energy_eV_per_atom": -0.709, "structure_is_from": "the Materials Project"}, {"formula": "Se", "share_of_atoms": 0.25}, {"formula": "CuSe", "space_group": "P-3m1", "share_of_atoms": 0.167, "formation_energy_eV_per_atom": -0.203, "structure_is_from": "our own calculations"}], "energy_above_that_mixture_meV_per_atom": 58}, "structure": {"cell": {"a": 6.174, "b": 6.133, "c": 6.12, "beta": 90.38}, "sites": [["Cu", "2a", 0, 0, 0], ["Cr", "2d", 0.5, 0, 0.5], ["Se", "4e", 0.1159, 0.107, 0.3867], ["Se", "4e", 0.3894, 0.6196, 0.3824]], "relaxed_in": "r²SCAN", "before_relaxation": {"source": "a guess, made by putting other elements into another crystal's structure, and relaxing or resizing it with learned potentials", "space_group": "P2_1/c", "cell": {"a": 6.109, "b": 6.138, "c": 6.133, "beta": 90.26}, "sites": [["Cu", "2a", 0, 0, 0], ["Cr", "2d", 0.5, 0, 0.5], ["Se", "4e", 0.1156, 0.1081, 0.3875], ["Se", "4e", 0.3885, 0.6183, 0.384]]}}, "notes_on_the_results": {"notes": ["Through its 6 Se, Cu shares corners with 4 Cu (Cu–Se–Cu 114°) and 8 Cr. Through its 6 Se, Cr shares corners with 8 Cu and 4 Cr (Cr–Se–Cr 117°).", "The relaxed crystal is itself among the listed phases, one built by analogy with a form of CuMnSe₄.", "It has no gap, as the valence and conduction bands overlap, by at least 0.62 eV."]}, "run_times": {"relaxation_and_ground_state": ["The learned potential PET-OMat, first guess at the structure, which DFT may not use (12 atoms): 11 s on 4 vCPUs (AMD EPYC).", "r²SCAN single point, 2 runs (12 atoms): 10 s (48 k-points, spin-polarised) and 11 s (128 k-points, light settings) on 4 vCPUs (AMD EPYC).", "r²SCAN single point, 14 runs (spin-polarised): from 10 s (12 atoms, 128 k-points, light settings) to 86 s (24 atoms, 192 k-points) on 16 vCPUs, summing to 9.0 min.", "r²SCAN relaxation, 2 runs (spin-polarised): 58 s (12 atoms, 180 k-points, 6 steps) and 70 s (24 atoms, 96 k-points, 5 steps) on 16 vCPUs.", "r²SCAN single point with band energies, 3 runs (24 atoms, 192 k-points, spin-polarised): from 47 s (bands at 24 k-points) to 1.7 min (bands at 38 k-points) on 16 vCPUs (AMD EPYC), summing to 4.1 min.", "Together these used 4.1 vCPU-hours."]}}